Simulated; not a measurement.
{"formula": "AgScSnSeS2", "space_group": "Cmcm", "property": "Bader charges", "method": {"name": "r²SCAN, with Bader's analysis of the density", "program": "our DFT code", "known_error": "In our tests on over 100 crystals, our DFT code's and VASP's mean charges of an element differed by 0.01 e in the median, and by about 0.3 e at most, in perchlorates, where our DFT code's match a calculation with all the electrons."}, "notes": ["A Bader charge is not an oxidation state: in a salt it's usually smaller, and in an alloy it also counts how the atoms share the space.", "Our own script averages the atoms' charges, and gives any maximum of the density on a bond between two like atoms of a non-metal or metalloid to those atoms.", "The values leave out spin–orbit coupling.", "The remaining notes are on the crystal's structure and ground state.", "r²SCAN puts Cu's and Ag's filled d levels too high, so such a compound's gap is typically 0.6 to 1.1 eV too narrow, and can close."], "values": {"mean_charges_e": {"Ag": 0.29, "Sc": 1.87, "Sn": 1.01, "Se": -0.99, "S": -1.09}, "mean_basin_volumes_Å3": {"Ag": 21.5, "Sc": 10.3, "Sn": 23.0, "Se": 27.8, "S": 28.5}}, "structure": {"cell": {"a": 3.821, "b": 14.02, "c": 10.424}, "sites": [["Ag", "4c", 0, 0.3455, 0.25], ["Sc", "4a", 0, 0, 0], ["Sn", "4c", 0, 0.6809, 0.25], ["Se", "4c", 0, 0.0429, 0.25], ["S", "8f", 0, 0.375, 0.0193]], "relaxed_in": "r²SCAN", "starting_structure": "a calculated one from the Open Quantum Materials Database"}, "ground_state": {"method": "r²SCAN", "program": "our DFT code", "energy_above_hull_meV_per_atom": 88, "magnetic_order": "none"}, "run_times": {"this_property": ["Our DFT code, r²SCAN single point with Bader charges (12 atoms, 144 k-points): 24 s on 4 vCPUs (AMD EPYC)."]}}